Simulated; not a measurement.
{"formula": "NiCl2", "space_group": "R-3m", "property": "permittivity and refractive index", "units": {}, "notes": ["The starting structure is a measured one from the Crystallography Open Database, with 3 atoms in the primitive cell.", "The ground states with a U are in r²SCAN+U+rVV10 (U = 2.4 eV on Ni) and PBE+U (U = 6.2 eV on Ni).", "Each ground state has the lowest of a few collinear magnetic orders, which needn't be the real crystal's.", "A method without structure_from relaxed the crystal itself. Its time sums all of its runs on this crystal, with any search of magnetic orders. A method with structure_from starts from that ground state, whose runs its time leaves out, and so does one with relaxed_again_from, which then relaxes the crystal by its own method. Runs on elements and free atoms, which many crystals share, are mostly left out too. Machines differ, so like runs' times can differ severalfold. K-points are counted before symmetry."], "caution": "Some of these results are doubtful; see the notes after them.", "calculated": {"the local density approximation": [{"method": "LDA", "program": "our DFT code", "structure_from": "LDA", "calculation": "the dielectric response", "magnetic_order_of_its_ground_state": "antiferromagnetic", "qualified_as": {"refractive index": "of the electrons alone, at long wavelengths", "birefringence": "of the electrons alone, at long wavelengths; in size"}, "caution": "Some of these results are doubtful; see the notes after them.", "values": {"static permittivity": 8.85, "electronic permittivity": 7.68, "refractive index": 2.77, "birefringence": 0.32}, "details": {"static permittivity": "a mean over directions, with 9.87 along a and 6.81 along c of the calculated R-3m cell", "electronic permittivity": "a mean over directions, with 8.26 along a and 6.52 along c of the calculated R-3m cell", "refractive index": "a mean over directions, with 2.87 along a and 2.55 along c of the calculated R-3m cell"}, "vCPU_hours": 0.84, "longest_run": "Our DFT code, LDA DFPT Γ-point phonons, permittivity and Born charges with their ground state (6 atoms, 256 k-points, 1,024-point k-mesh for the field's response in a reduced basis, spin-polarised): 3.1 min on 16 vCPUs (AMD EPYC)", "notes_on_the_results": {"notes": ["In LDA, whose gaps are usually too narrow, the least direct gap is only 0.88 eV, so the index and the figures that follow from it may be too large."]}}], "GGAs": [{"method": "BLYP", "program": "our DFT code", "structure_from": "BLYP", "calculation": "the dielectric response", "magnetic_order_of_its_ground_state": "ferromagnetic, undecided", "qualified_as": {"refractive index": "of the electrons alone, at long wavelengths", "birefringence": "of the electrons alone, at long wavelengths; in size"}, "caution": "Some of these results are doubtful; see the notes after them.", "values": {"static permittivity": 4.22, "electronic permittivity": 2.92, "refractive index": 1.71, "birefringence": 0.6}, "details": {"static permittivity": "a mean over directions, with 5.48 along a and 1.7 along c of the calculated R-3m cell", "electronic permittivity": "a mean over directions, with 3.56 along a and 1.65 along c of the calculated R-3m cell", "refractive index": "a mean over directions, with 1.89 along a and 1.29 along c of the calculated R-3m cell"}, "vCPU_hours": 0.19, "longest_run": "Our DFT code, BLYP DFPT Γ-point phonons, permittivity and Born charges with their ground state (3 atoms, 196 k-points, 448-point k-mesh for the field's response in a reduced basis, spin-polarised): 2.9 min on 4 vCPUs (AMD EPYC)", "notes_on_the_results": {"notes": ["In BLYP, whose gaps are usually too narrow, the least direct gap is only 1.49 eV, so the index and the figures that follow from it may be too large."]}}, {"method": "PBE", "program": "our DFT code", "structure_from": "PBE", "calculation": "the dielectric response", "magnetic_order_of_its_ground_state": "antiferromagnetic, undecided", "qualified_as": {"refractive index": "of the electrons alone, at long wavelengths", "birefringence": "of the electrons alone, at long wavelengths; in size"}, "caution": "Some of these results are doubtful; see the notes after them.", "values": {"static permittivity": 5.71, "electronic permittivity": 4.19, "refractive index": 2.05, "birefringence": 0.621}, "details": {"static permittivity": "a mean over directions, with 7.19 along a and 2.75 along c of the calculated R-3m cell", "electronic permittivity": "a mean over directions, with 4.99 along a and 2.6 along c of the calculated R-3m cell", "refractive index": "a mean over directions, with 2.23 along a and 1.61 along c of the calculated R-3m cell"}, "vCPU_hours": 0.74, "longest_run": "Our DFT code, PBE DFPT Γ-point phonons, permittivity and Born charges with their ground state (6 atoms, 196 k-points, 448-point k-mesh for the field's response in a reduced basis, spin-polarised): 2.8 min on 16 vCPUs (AMD EPYC)", "notes_on_the_results": {"notes": ["In PBE, whose gaps are usually too narrow, the least direct gap is only 1.39 eV, so the index and the figures that follow from it may be too large."]}}, {"method": "PBEsol", "program": "our DFT code", "structure_from": "PBEsol", "calculation": "the dielectric response", "magnetic_order_of_its_ground_state": "antiferromagnetic", "qualified_as": {"refractive index": "of the electrons alone, at long wavelengths", "birefringence": "of the electrons alone, at long wavelengths; in size"}, "caution": "Some of these results are doubtful; see the notes after them.", "values": {"static permittivity": 6.43, "electronic permittivity": 5.19, "refractive index": 2.28, "birefringence": 0.595}, "details": {"static permittivity": "a mean over directions, with 7.81 along a and 3.66 along c of the calculated R-3m cell", "electronic permittivity": "a mean over directions, with 6.04 along a and 3.47 along c of the calculated R-3m cell", "refractive index": "a mean over directions, with 2.46 along a and 1.86 along c of the calculated R-3m cell"}, "vCPU_hours": 0.7, "longest_run": "Our DFT code, PBEsol DFPT Γ-point phonons, permittivity and Born charges with their ground state (6 atoms, 196 k-points, 448-point k-mesh for the field's response in a reduced basis, spin-polarised): 2.6 min on 16 vCPUs (AMD EPYC)", "notes_on_the_results": {"notes": ["In PBEsol, whose gaps are usually too narrow, the least direct gap is only 1.18 eV, so the index and the figures that follow from it may be too large."]}}, {"method": "PBEsol", "program": "our DFT code", "structure_from": "r²SCAN+U+rVV10", "calculation": "the electrons' response", "magnetic_order_of_its_ground_state": "antiferromagnetic", "qualified_as": {"electronic permittivity": "on the structure from r²SCAN+U+rVV10", "refractive index": "on the structure from r²SCAN+U+rVV10, of the electrons alone, at long wavelengths", "birefringence": "on the structure from r²SCAN+U+rVV10, of the electrons alone, at long wavelengths; in size"}, "values": {"electronic permittivity": 5.65, "refractive index": 2.38, "birefringence": 0.463}, "details": {"electronic permittivity": "a mean over directions, with 6.36 along a and 4.23 along c of the calculated R-3m cell", "refractive index": "a mean over directions, with 2.52 along a and 2.06 along c of the calculated R-3m cell"}, "vCPU_hours": 0.43, "longest_run": "Our DFT code, PBEsol DFPT permittivity and Born charges with their ground state (6 atoms, 100 k-points, 240-point k-mesh for the field's response in a reduced basis, spin-polarised): 6.3 min on 4 vCPUs (Intel Xeon)"}, {"method": "revPBE", "program": "our DFT code", "structure_from": "revPBE", "calculation": "the dielectric response", "magnetic_order_of_its_ground_state": "ferromagnetic, undecided", "qualified_as": {"refractive index": "of the electrons alone, at long wavelengths", "birefringence": "of the electrons alone, at long wavelengths; in size"}, "caution": "Some of these results are doubtful; see the notes after them.", "values": {"static permittivity": 5.02, "electronic permittivity": 3.49, "refractive index": 1.87, "birefringence": 0.624}, "details": {"static permittivity": "a mean over directions, with 6.47 along a and 2.13 along c of the calculated R-3m cell", "electronic permittivity": "a mean over directions, with 4.21 along a and 2.04 along c of the calculated R-3m cell", "refractive index": "a mean over directions, with 2.05 along a and 1.43 along c of the calculated R-3m cell"}, "vCPU_hours": 0.4, "longest_run": "Our DFT code, revPBE DFPT Γ-point phonons, permittivity and Born charges with their ground state (3 atoms, 242 k-points, 1,936-point k-mesh for the field's response in a reduced basis, spin-polarised): 89 s on 16 vCPUs (AMD EPYC)"}, {"method": "RPBE", "program": "our DFT code", "structure_from": "RPBE", "calculation": "the dielectric response", "magnetic_order_of_its_ground_state": "ferromagnetic, undecided", "qualified_as": {"refractive index": "of the electrons alone, at long wavelengths", "birefringence": "of the electrons alone, at long wavelengths; in size"}, "caution": "Some of these results are doubtful; see the notes after them.", "values": {"static permittivity": 5.56, "electronic permittivity": 3.75, "refractive index": 1.94, "birefringence": 0.609}, "details": {"static permittivity": "a mean over directions, with 7.15 along a and 2.4 along c of the calculated R-3m cell", "electronic permittivity": "a mean over directions, with 4.48 along a and 2.27 along c of the calculated R-3m cell", "refractive index": "a mean over directions, with 2.12 along a and 1.51 along c of the calculated R-3m cell"}, "vCPU_hours": 0.53, "longest_run": "Our DFT code, RPBE DFPT Γ-point phonons, permittivity and Born charges with their ground state (3 atoms, 242 k-points, 1,936-point k-mesh for the field's response in a reduced basis, spin-polarised): 2.0 min on 16 vCPUs (AMD EPYC)"}], "GGAs with dispersion forces": [{"method": "PBE+D3", "program": "our DFT code", "structure_from": "PBE+D3", "calculation": "the dielectric response", "magnetic_order_of_its_ground_state": "antiferromagnetic", "qualified_as": {"refractive index": "of the electrons alone, at long wavelengths", "birefringence": "of the electrons alone, at long wavelengths; in size"}, "caution": "Some of these results are doubtful; see the notes after them.", "values": {"static permittivity": 6.87, "electronic permittivity": 5.25, "refractive index": 2.29, "birefringence": 0.43}, "details": {"static permittivity": "a mean over directions, with 8.16 along a and 4.28 along c of the calculated R-3m cell", "electronic permittivity": "a mean over directions, with 5.88 along a and 3.98 along c of the calculated R-3m cell", "refractive index": "a mean over directions, with 2.43 along a and 2 along c of the calculated R-3m cell"}, "vCPU_hours": 0.51, "longest_run": "Our DFT code, PBE+D3 DFPT Γ-point phonons, permittivity and Born charges with their ground state (6 atoms, 196 k-points, 448-point k-mesh for the field's response in a reduced basis, spin-polarised): 1.9 min on 16 vCPUs (AMD EPYC)", "notes_on_the_results": {"notes": ["In PBE+D3, whose gaps are usually too narrow, the least direct gap is only 1.38 eV, so the index and the figures that follow from it may be too large.", "D3's coefficients change steeply with this crystal's size, which may have given it a false cell, energy, modulus or magnetic order."]}}, {"method": "revPBE+D3", "program": "our DFT code", "structure_from": "revPBE+D3", "calculation": "the dielectric response", "magnetic_order_of_its_ground_state": "antiferromagnetic", "qualified_as": {"refractive index": "of the electrons alone, at long wavelengths", "birefringence": "of the electrons alone, at long wavelengths; in size"}, "caution": "Some of these results are doubtful; see the notes after them.", "values": {"static permittivity": 6.94, "electronic permittivity": 5.24, "refractive index": 2.29, "birefringence": 0.385}, "details": {"static permittivity": "a mean over directions, with 8.19 along a and 4.44 along c of the calculated R-3m cell", "electronic permittivity": "a mean over directions, with 5.81 along a and 4.1 along c of the calculated R-3m cell", "refractive index": "a mean over directions, with 2.41 along a and 2.02 along c of the calculated R-3m cell"}, "vCPU_hours": 0.57, "longest_run": "Our DFT code, revPBE+D3 DFPT Γ-point phonons, permittivity and Born charges with their ground state (6 atoms, 196 k-points, 448-point k-mesh for the field's response in a reduced basis, spin-polarised): 2.1 min on 16 vCPUs (AMD EPYC)", "notes_on_the_results": {"notes": ["In revPBE+D3, whose gaps are usually too narrow, the least direct gap is only 1.47 eV, so the index and the figures that follow from it may be too large.", "D3's coefficients change steeply with this crystal's size, which may have given it a false cell, energy, modulus or magnetic order."]}}], "meta-GGAs": [{"method": "r²SCAN+D3, with HSE06's ε∞", "program": "our DFT code", "structure_from": "r²SCAN+D3", "calculation": "the dielectric response", "magnetic_order_of_its_ground_state": "antiferromagnetic", "values": {"static permittivity": 5.24}, "details": {"static permittivity": "a mean over directions, with 6.19 along a and 3.35 along c of the calculated R-3m cell"}, "vCPU_hours": 14, "longest_run": "Our DFT code, HSE06 DFPT permittivity and Born charges with their ground state (6 atoms, 49 k-points, 64-point k-mesh for the field's response in a reduced basis, 4×4×4 k-mesh for the exact exchange in that response, spin-polarised): 24 min on 32 vCPUs (AMD EPYC)", "time_is_shared_with": ["HSE06"]}, {"method": "r²SCAN+D4, with HSE06's ε∞", "program": "our DFT code", "structure_from": "r²SCAN+D4", "calculation": "the dielectric response", "magnetic_order_of_its_ground_state": "antiferromagnetic", "values": {"static permittivity": 5.22}, "details": {"static permittivity": "a mean over directions, with 6.18 along a and 3.3 along c of the calculated R-3m cell"}, "vCPU_hours": 11, "longest_run": "Our DFT code, HSE06 DFPT permittivity and Born charges with their ground state (6 atoms, 49 k-points, 64-point k-mesh for the field's response in a reduced basis, 4×4×4 k-mesh for the exact exchange in that response, spin-polarised): 19 min on 32 vCPUs (AMD EPYC)", "time_is_shared_with": ["HSE06"]}, {"method": "r²SCAN+rVV10, with HSE06's ε∞", "program": "our DFT code", "structure_from": "r²SCAN+rVV10", "calculation": "the dielectric response", "magnetic_order_of_its_ground_state": "antiferromagnetic", "values": {"static permittivity": 5.24}, "details": {"static permittivity": "a mean over directions, with 6.17 along a and 3.38 along c of the calculated R-3m cell"}, "vCPU_hours": 16, "longest_run": "Our DFT code, HSE06 DFPT permittivity and Born charges with their ground state (6 atoms, 49 k-points, 64-point k-mesh for the field's response in a reduced basis, 4×4×4 k-mesh for the exact exchange in that response, spin-polarised): 28 min on 32 vCPUs (AMD EPYC)", "time_is_shared_with": ["HSE06"]}, {"method": "r²SCAN, with HSE06's ε∞", "program": "our DFT code", "structure_from": "r²SCAN", "calculation": "the dielectric response", "magnetic_order_of_its_ground_state": "antiferromagnetic", "values": {"static permittivity": 5.07}, "details": {"static permittivity": "a mean over directions, with 6.07 along a and 3.07 along c of the calculated R-3m cell"}, "vCPU_hours": 16, "longest_run": "Our DFT code, HSE06 DFPT permittivity and Born charges with their ground state (6 atoms, 49 k-points, 64-point k-mesh for the field's response in a reduced basis, 4×4×4 k-mesh for the exact exchange in that response, spin-polarised): 29 min on 32 vCPUs (AMD EPYC)", "time_is_shared_with": ["HSE06"]}], "functionals with a Hubbard U": [{"method": "PBE+U", "program": "our DFT code", "structure_from": "PBE+U", "calculation": "the dielectric response", "magnetic_order_of_its_ground_state": "ferromagnetic, undecided", "qualified_as": {"refractive index": "of the electrons alone, at long wavelengths", "birefringence": "of the electrons alone, at long wavelengths; in size"}, "caution": "Some of these results are doubtful; see the notes after them.", "values": {"static permittivity": 5.05, "electronic permittivity": 3.15, "refractive index": 1.78, "birefringence": 0.332}, "details": {"static permittivity": "a mean over directions, with 6.27 along a and 2.61 along c of the calculated R-3m cell", "electronic permittivity": "a mean over directions, with 3.53 along a and 2.39 along c of the calculated R-3m cell", "refractive index": "a mean over directions, with 1.88 along a and 1.55 along c of the calculated R-3m cell"}, "vCPU_hours": 0.1, "longest_run": "Our DFT code, PBE+U DFPT Γ-point phonons, permittivity and Born charges with their ground state (3 atoms, 196 k-points, 256-point k-mesh for the field's response in a reduced basis, spin-polarised): 93 s on 4 vCPUs (AMD EPYC)"}, {"method": "PBEsol+U", "program": "our DFT code", "relaxed_again_from": "r²SCAN+U+rVV10", "calculation": "the dielectric response", "magnetic_order_of_its_ground_state": "antiferromagnetic", "qualified_as": {"static permittivity": "on the crystal relaxed again in that, with a U of 6.2 eV on Ni; relaxed again to a c axis 9% longer than its ground state's", "electronic permittivity": "on the crystal relaxed again in that, with a U of 6.2 eV on Ni; relaxed again to a c axis 9% longer than its ground state's", "refractive index": "of the electrons alone, at long wavelengths, on the crystal relaxed again in that, with a U of 6.2 eV on Ni; relaxed again to a c axis 9% longer than its ground state's", "birefringence": "of the electrons alone, at long wavelengths, on the crystal relaxed again in that, with a U of 6.2 eV on Ni; relaxed again to a c axis 9% longer than its ground state's; in size"}, "caution": "Some of these results are doubtful; see the notes after them.", "values": {"static permittivity": 5.12, "electronic permittivity": 3.55, "refractive index": 1.88, "birefringence": 0.322}, "details": {"static permittivity": "a mean over directions, with 6.18 along a and 3 along c of the calculated R-3m cell", "electronic permittivity": "a mean over directions, with 3.94 along a and 2.77 along c of the calculated R-3m cell", "refractive index": "a mean over directions, with 1.99 along a and 1.66 along c of the calculated R-3m cell"}, "vCPU_hours": 0.37, "longest_run": "Our DFT code, PBEsol+U DFPT Γ-point phonons, permittivity and Born charges with their ground state (6 atoms, 128 k-points, 128-point k-mesh for the field's response in a reduced basis, spin-polarised): 64 s on 16 vCPUs (AMD EPYC)", "notes_on_the_results": {"notes": ["In PBEsol+U the crystal relaxed again to a c axis 9% longer than its ground state's. So a difference from a value for the ground state's structure may be partly the structure's."]}}, {"method": "PBEsol+U", "program": "VASP 6.6.1", "relaxed_again_from": "r²SCAN+U+rVV10", "calculation": "the dielectric response", "magnetic_order_of_its_ground_state": "antiferromagnetic", "qualified_as": {"static permittivity": "on the crystal relaxed again in that", "electronic permittivity": "on the crystal relaxed again in that", "refractive index": "of the electrons alone, at long wavelengths, on the crystal relaxed again in that", "birefringence": "of the electrons alone, at long wavelengths, on the crystal relaxed again in that; in size"}, "notes": ["VASP calculated the response to a field by perturbation theory, and the vibrations at Γ from displacements in PBEsol+U, for the crystal as our DFT code relaxed it, in its magnetic order."], "values": {"static permittivity": 4.85, "electronic permittivity": 3.41, "refractive index": 1.85, "birefringence": 0.286}, "details": {"static permittivity": "a mean over directions, with 5.79 along a and 2.97 along c of the calculated R-3m cell", "electronic permittivity": "a mean over directions, with 3.75 along a and 2.73 along c of the calculated R-3m cell", "refractive index": "a mean over directions, with 1.94 along a and 1.65 along c of the calculated R-3m cell"}}, {"method": "r²SCAN+U+rVV10 with independent particles and r²SCAN+U+rVV10's gap", "program": "our DFT code", "structure_from": "r²SCAN+U+rVV10", "calculation": "an absorption spectrum", "magnetic_order_of_its_ground_state": "antiferromagnetic", "qualified_as": {"electronic permittivity": "a mean over directions"}, "values": {"electronic permittivity": 4.03}, "vCPU_hours": 0.21, "longest_run": "Our DFT code, r²SCAN+U+rVV10 single point with independent-particle optics (6 atoms, 392 k-points, 34 empty bands, spin-polarised): 2.7 min on 4 vCPUs (AMD EPYC)", "time_is_shared_with": ["r²SCAN+U+rVV10 with independent particles and r²SCAN+U+rVV10's gap, at 589 nm", "r²SCAN+U+rVV10 with independent particles and r²SCAN+U+rVV10's gap, at long wavelengths"]}, {"method": "r²SCAN+U+rVV10 with independent particles and r²SCAN+U+rVV10's gap, at 589 nm", "program": "our DFT code", "structure_from": "r²SCAN+U+rVV10", "calculation": "an absorption spectrum", "magnetic_order_of_its_ground_state": "antiferromagnetic", "qualified_as": {"refractive index": "a mean over directions", "birefringence": "in size"}, "values": {"refractive index": 2.08, "birefringence": 0.0938}, "vCPU_hours": 0.21, "longest_run": "Our DFT code, r²SCAN+U+rVV10 single point with independent-particle optics (6 atoms, 392 k-points, 34 empty bands, spin-polarised): 2.7 min on 4 vCPUs (AMD EPYC)", "time_is_shared_with": ["r²SCAN+U+rVV10 with independent particles and r²SCAN+U+rVV10's gap", "r²SCAN+U+rVV10 with independent particles and r²SCAN+U+rVV10's gap, at long wavelengths"]}, {"method": "r²SCAN+U+rVV10 with independent particles and r²SCAN+U+rVV10's gap, at long wavelengths", "program": "our DFT code", "structure_from": "r²SCAN+U+rVV10", "calculation": "an absorption spectrum", "magnetic_order_of_its_ground_state": "antiferromagnetic", "qualified_as": {"refractive index": "a mean over directions", "birefringence": "in size"}, "values": {"refractive index": 2.01, "birefringence": 0.0801}, "vCPU_hours": 0.21, "longest_run": "Our DFT code, r²SCAN+U+rVV10 single point with independent-particle optics (6 atoms, 392 k-points, 34 empty bands, spin-polarised): 2.7 min on 4 vCPUs (AMD EPYC)", "time_is_shared_with": ["r²SCAN+U+rVV10 with independent particles and r²SCAN+U+rVV10's gap", "r²SCAN+U+rVV10 with independent particles and r²SCAN+U+rVV10's gap, at 589 nm"]}, {"method": "r²SCAN+U+rVV10, with HSE06's ε∞", "program": "our DFT code", "structure_from": "r²SCAN+U+rVV10", "calculation": "the dielectric response", "magnetic_order_of_its_ground_state": "antiferromagnetic", "caution": "Some of these results are doubtful; see the notes after them.", "values": {"static permittivity": 5.34}, "details": {"static permittivity": "a mean over directions, with 6.3 along a and 3.42 along c of the calculated R-3m cell"}, "vCPU_hours": 2.1, "longest_run": "Our DFT code, HSE06 DFPT permittivity and Born charges with their ground state (6 atoms, 25 k-points, spin-polarised): 4.5 min on 16 vCPUs (AMD EPYC)", "time_is_shared_with": ["HSE06"], "notes_on_the_results": {"notes": ["The field's k-mesh was a little too coarse. So the response is corrected by half of the change that PBEsol+U shows from that mesh to a converged one, since HSE06's electronic permittivity changed by about that share in our tests."]}}, {"method": "r²SCAN+U+rVV10, with HSE06's ε∞", "program": "VASP 6.6.1", "structure_from": "r²SCAN+U+rVV10", "calculation": "the dielectric response", "magnetic_order_of_its_ground_state": "antiferromagnetic", "qualified_as": {"static permittivity": "with our DFT code's ε∞"}, "notes": ["The repeat took the electronic permittivity from our DFT code, so it doesn't test that."], "values": {"static permittivity": 5.3}, "details": {"static permittivity": "a mean over directions, with 6.24 along a and 3.42 along c of the calculated R-3m cell"}}], "hybrid functionals": [{"method": "B3LYP", "program": "our DFT code", "structure_from": "B3LYP", "calculation": "the dielectric response", "magnetic_order_of_its_ground_state": "antiferromagnetic, undecided", "qualified_as": {"refractive index": "of the electrons alone, at long wavelengths", "birefringence": "of the electrons alone, at long wavelengths; in size"}, "caution": "Some of these results are doubtful; see the notes after them.", "values": {"static permittivity": 4.17, "electronic permittivity": 2.61, "refractive index": 1.62, "birefringence": 0.375}, "details": {"static permittivity": "a mean over directions, with 5.28 along a and 1.94 along c of the calculated R-3m cell", "electronic permittivity": "a mean over directions, with 2.99 along a and 1.84 along c of the calculated R-3m cell", "refractive index": "a mean over directions, with 1.73 along a and 1.36 along c of the calculated R-3m cell"}, "vCPU_hours": 11, "longest_run": "Our DFT code, B3LYP DFPT Γ-point phonons with their ground state (6 atoms, 49 k-points, spin-polarised): 18 min on 32 vCPUs (AMD EPYC)"}, {"method": "HSE06", "program": "our DFT code", "structure_from": "r²SCAN+U+rVV10", "calculation": "the dielectric response", "magnetic_order_of_its_ground_state": "antiferromagnetic", "qualified_as": {"electronic permittivity": "on the structure from r²SCAN+U+rVV10", "refractive index": "on the structure from r²SCAN+U+rVV10, of the electrons alone, at long wavelengths", "birefringence": "on the structure from r²SCAN+U+rVV10, of the electrons alone, at long wavelengths; in size"}, "caution": "Some of these results are doubtful; see the notes after them.", "values": {"electronic permittivity": 3.58, "refractive index": 1.89, "birefringence": 0.225}, "details": {"electronic permittivity": "a mean over directions, with 3.86 along a and 3.03 along c of the calculated R-3m cell", "refractive index": "a mean over directions, with 1.96 along a and 1.74 along c of the calculated R-3m cell"}, "vCPU_hours": 1.2, "longest_run": "Our DFT code, HSE06 DFPT permittivity and Born charges with their ground state (6 atoms, 25 k-points, spin-polarised): 4.5 min on 16 vCPUs (AMD EPYC)", "time_is_shared_with": ["r²SCAN+U+rVV10, with HSE06's ε∞"], "notes_on_the_results": {"notes": ["The field's k-mesh was a little too coarse. So the response is corrected by half of the change that PBEsol+U shows from that mesh to a converged one, since HSE06's electronic permittivity changed by about that share in our tests."]}}, {"method": "HSE06", "program": "our DFT code", "structure_from": "HSE06", "calculation": "the dielectric response", "magnetic_order_of_its_ground_state": "antiferromagnetic, undecided", "qualified_as": {"refractive index": "of the electrons alone, at long wavelengths", "birefringence": "of the electrons alone, at long wavelengths; in size"}, "values": {"static permittivity": 4.71, "electronic permittivity": 3.1, "refractive index": 1.76, "birefringence": 0.31}, "details": {"static permittivity": "a mean over directions, with 5.76 along a and 2.61 along c of the calculated R-3m cell", "electronic permittivity": "a mean over directions, with 3.45 along a and 2.39 along c of the calculated R-3m cell", "refractive index": "a mean over directions, with 1.86 along a and 1.55 along c of the calculated R-3m cell"}, "vCPU_hours": 26, "longest_run": "Our DFT code, HSE06 DFPT permittivity and Born charges with their ground state (6 atoms, 49 k-points, 64-point k-mesh for the field's response in a reduced basis, 4×4×4 k-mesh for the exact exchange in that response, spin-polarised): 40 min on 32 vCPUs (AMD EPYC)"}, {"method": "HSE06", "program": "our DFT code", "structure_from": "r²SCAN", "calculation": "the dielectric response", "magnetic_order_of_its_ground_state": "antiferromagnetic", "qualified_as": {"electronic permittivity": "on the structure from r²SCAN", "refractive index": "on the structure from r²SCAN, of the electrons alone, at long wavelengths", "birefringence": "on the structure from r²SCAN, of the electrons alone, at long wavelengths; in size"}, "values": {"electronic permittivity": 3.42, "refractive index": 1.85, "birefringence": 0.262}, "details": {"electronic permittivity": "a mean over directions, with 3.73 along a and 2.79 along c of the calculated R-3m cell", "refractive index": "a mean over directions, with 1.93 along a and 1.67 along c of the calculated R-3m cell"}, "vCPU_hours": 16, "longest_run": "Our DFT code, HSE06 DFPT permittivity and Born charges with their ground state (6 atoms, 49 k-points, 64-point k-mesh for the field's response in a reduced basis, 4×4×4 k-mesh for the exact exchange in that response, spin-polarised): 29 min on 32 vCPUs (AMD EPYC)", "time_is_shared_with": ["r²SCAN, with HSE06's ε∞"]}, {"method": "HSE06", "program": "our DFT code", "structure_from": "r²SCAN+rVV10", "calculation": "the dielectric response", "magnetic_order_of_its_ground_state": "antiferromagnetic", "qualified_as": {"electronic permittivity": "on the structure from r²SCAN+rVV10", "refractive index": "on the structure from r²SCAN+rVV10, of the electrons alone, at long wavelengths", "birefringence": "on the structure from r²SCAN+rVV10, of the electrons alone, at long wavelengths; in size"}, "values": {"electronic permittivity": 3.61, "refractive index": 1.9, "birefringence": 0.229}, "details": {"electronic permittivity": "a mean over directions, with 3.89 along a and 3.04 along c of the calculated R-3m cell", "refractive index": "a mean over directions, with 1.97 along a and 1.74 along c of the calculated R-3m cell"}, "vCPU_hours": 15, "longest_run": "Our DFT code, HSE06 DFPT permittivity and Born charges with their ground state (6 atoms, 49 k-points, 64-point k-mesh for the field's response in a reduced basis, 4×4×4 k-mesh for the exact exchange in that response, spin-polarised): 28 min on 32 vCPUs (AMD EPYC)", "time_is_shared_with": ["r²SCAN+rVV10, with HSE06's ε∞"]}, {"method": "HSE06", "program": "our DFT code", "structure_from": "r²SCAN+D3", "calculation": "the dielectric response", "magnetic_order_of_its_ground_state": "antiferromagnetic", "qualified_as": {"electronic permittivity": "on the structure from r²SCAN+D3", "refractive index": "on the structure from r²SCAN+D3, of the electrons alone, at long wavelengths", "birefringence": "on the structure from r²SCAN+D3, of the electrons alone, at long wavelengths; in size"}, "values": {"electronic permittivity": 3.59, "refractive index": 1.9, "birefringence": 0.232}, "details": {"electronic permittivity": "a mean over directions, with 3.88 along a and 3.02 along c of the calculated R-3m cell", "refractive index": "a mean over directions, with 1.97 along a and 1.74 along c of the calculated R-3m cell"}, "vCPU_hours": 13, "longest_run": "Our DFT code, HSE06 DFPT permittivity and Born charges with their ground state (6 atoms, 49 k-points, 64-point k-mesh for the field's response in a reduced basis, 4×4×4 k-mesh for the exact exchange in that response, spin-polarised): 24 min on 32 vCPUs (AMD EPYC)", "time_is_shared_with": ["r²SCAN+D3, with HSE06's ε∞"]}, {"method": "HSE06", "program": "our DFT code", "structure_from": "r²SCAN+D4", "calculation": "the dielectric response", "magnetic_order_of_its_ground_state": "antiferromagnetic", "qualified_as": {"electronic permittivity": "on the structure from r²SCAN+D4", "refractive index": "on the structure from r²SCAN+D4, of the electrons alone, at long wavelengths", "birefringence": "on the structure from r²SCAN+D4, of the electrons alone, at long wavelengths; in size"}, "values": {"electronic permittivity": 3.56, "refractive index": 1.89, "birefringence": 0.237}, "details": {"electronic permittivity": "a mean over directions, with 3.85 along a and 2.98 along c of the calculated R-3m cell", "refractive index": "a mean over directions, with 1.96 along a and 1.73 along c of the calculated R-3m cell"}, "vCPU_hours": 10, "longest_run": "Our DFT code, HSE06 DFPT permittivity and Born charges with their ground state (6 atoms, 49 k-points, 64-point k-mesh for the field's response in a reduced basis, 4×4×4 k-mesh for the exact exchange in that response, spin-polarised): 19 min on 32 vCPUs (AMD EPYC)", "time_is_shared_with": ["r²SCAN+D4, with HSE06's ε∞"]}, {"method": "HSE06+D3", "program": "our DFT code", "structure_from": "HSE06+D3", "calculation": "the dielectric response", "magnetic_order_of_its_ground_state": "antiferromagnetic", "qualified_as": {"refractive index": "of the electrons alone, at long wavelengths", "birefringence": "of the electrons alone, at long wavelengths; in size"}, "caution": "Some of these results are doubtful; see the notes after them.", "values": {"static permittivity": 5.34, "electronic permittivity": 3.62, "refractive index": 1.9, "birefringence": 0.225}, "details": {"static permittivity": "a mean over directions, with 6.28 along a and 3.45 along c of the calculated R-3m cell", "electronic permittivity": "a mean over directions, with 3.9 along a and 3.06 along c of the calculated R-3m cell", "refractive index": "a mean over directions, with 1.98 along a and 1.75 along c of the calculated R-3m cell"}, "vCPU_hours": 16, "longest_run": "Our DFT code, HSE06 DFPT permittivity and Born charges with their ground state (6 atoms, 49 k-points, 64-point k-mesh for the field's response in a reduced basis, 4×4×4 k-mesh for the exact exchange in that response, spin-polarised): 20 min on 32 vCPUs (AMD EPYC)", "notes_on_the_results": {"notes": ["D3's coefficients change steeply with this crystal's size, which may have given it a false cell, energy, modulus or magnetic order."]}}, {"method": "HSEsol", "program": "our DFT code", "structure_from": "HSEsol", "calculation": "the dielectric response", "magnetic_order_of_its_ground_state": "antiferromagnetic, undecided", "qualified_as": {"refractive index": "of the electrons alone, at long wavelengths", "birefringence": "of the electrons alone, at long wavelengths; in size"}, "values": {"static permittivity": 4.85, "electronic permittivity": 3.4, "refractive index": 1.84, "birefringence": 0.302}, "details": {"static permittivity": "a mean over directions, with 5.81 along a and 2.91 along c of the calculated R-3m cell", "electronic permittivity": "a mean over directions, with 3.76 along a and 2.68 along c of the calculated R-3m cell", "refractive index": "a mean over directions, with 1.94 along a and 1.64 along c of the calculated R-3m cell"}, "vCPU_hours": 26, "longest_run": "Our DFT code, HSEsol DFPT permittivity and Born charges with their ground state (6 atoms, 49 k-points, 64-point k-mesh for the field's response in a reduced basis, 4×4×4 k-mesh for the exact exchange in that response, spin-polarised): 34 min on 32 vCPUs (AMD EPYC)"}, {"method": "PBE0", "program": "our DFT code", "structure_from": "PBE0", "calculation": "the dielectric response", "magnetic_order_of_its_ground_state": "antiferromagnetic, undecided", "qualified_as": {"refractive index": "of the electrons alone, at long wavelengths", "birefringence": "of the electrons alone, at long wavelengths; in size"}, "values": {"static permittivity": 4.73, "electronic permittivity": 3.09, "refractive index": 1.76, "birefringence": 0.308}, "details": {"static permittivity": "a mean over directions, with 5.79 along a and 2.61 along c of the calculated R-3m cell", "electronic permittivity": "a mean over directions, with 3.44 along a and 2.39 along c of the calculated R-3m cell", "refractive index": "a mean over directions, with 1.85 along a and 1.55 along c of the calculated R-3m cell"}, "vCPU_hours": 5.8, "longest_run": "Our DFT code, PBE0 DFPT Γ-point phonons with their ground state (6 atoms, 49 k-points, spin-polarised): 18 min on 16 vCPUs (AMD EPYC)"}, {"method": "r²SCAN+U+rVV10 with independent particles and HSE06's gap", "program": "our DFT code", "structure_from": "r²SCAN+U+rVV10", "calculation": "an absorption spectrum", "magnetic_order_of_its_ground_state": "antiferromagnetic", "qualified_as": {"electronic permittivity": "a mean over directions"}, "values": {"electronic permittivity": 3.7}, "vCPU_hours": 0.31, "longest_run": "Our DFT code, r²SCAN+U+rVV10 single point with independent-particle optics (6 atoms, 392 k-points, 34 empty bands, spin-polarised): 2.4 min on 4 vCPUs (AMD EPYC)", "time_is_shared_with": ["r²SCAN+U+rVV10 with independent particles and HSE06's gap, at 589 nm", "r²SCAN+U+rVV10 with independent particles and HSE06's gap, at long wavelengths"]}, {"method": "r²SCAN+U+rVV10 with independent particles and HSE06's gap, at 589 nm", "program": "our DFT code", "structure_from": "r²SCAN+U+rVV10", "calculation": "an absorption spectrum", "magnetic_order_of_its_ground_state": "antiferromagnetic", "qualified_as": {"refractive index": "a mean over directions", "birefringence": "in size"}, "values": {"refractive index": 1.97, "birefringence": 0.077}, "vCPU_hours": 0.31, "longest_run": "Our DFT code, r²SCAN+U+rVV10 single point with independent-particle optics (6 atoms, 392 k-points, 34 empty bands, spin-polarised): 2.4 min on 4 vCPUs (AMD EPYC)", "time_is_shared_with": ["r²SCAN+U+rVV10 with independent particles and HSE06's gap", "r²SCAN+U+rVV10 with independent particles and HSE06's gap, at long wavelengths"]}, {"method": "r²SCAN+U+rVV10 with independent particles and HSE06's gap, at long wavelengths", "program": "our DFT code", "structure_from": "r²SCAN+U+rVV10", "calculation": "an absorption spectrum", "magnetic_order_of_its_ground_state": "antiferromagnetic", "qualified_as": {"refractive index": "a mean over directions", "birefringence": "in size"}, "values": {"refractive index": 1.92, "birefringence": 0.0693}, "vCPU_hours": 0.31, "longest_run": "Our DFT code, r²SCAN+U+rVV10 single point with independent-particle optics (6 atoms, 392 k-points, 34 empty bands, spin-polarised): 2.4 min on 4 vCPUs (AMD EPYC)", "time_is_shared_with": ["r²SCAN+U+rVV10 with independent particles and HSE06's gap", "r²SCAN+U+rVV10 with independent particles and HSE06's gap, at 589 nm"]}], "GW and the Bethe–Salpeter equation": [{"method": "r²SCAN+U+rVV10 with independent particles and G₀W₀'s gap", "program": "Our DFT code; VASP 6.6.1", "structure_from": "r²SCAN+U+rVV10", "calculation": "an absorption spectrum", "magnetic_order_of_its_ground_state": "antiferromagnetic", "qualified_as": {"electronic permittivity": "a mean over directions"}, "values": {"electronic permittivity": 3.68}}, {"method": "r²SCAN+U+rVV10 with independent particles and G₀W₀'s gap, at 589 nm", "program": "Our DFT code; VASP 6.6.1", "structure_from": "r²SCAN+U+rVV10", "calculation": "an absorption spectrum", "magnetic_order_of_its_ground_state": "antiferromagnetic", "qualified_as": {"refractive index": "a mean over directions", "birefringence": "in size"}, "notes": ["A shift to G₀W₀'s gap, with no excitons to draw the absorption back down, tends to make the index and its dispersion too low, most where the gap is wide."], "values": {"refractive index": 1.96, "birefringence": 0.0761}}, {"method": "r²SCAN+U+rVV10 with independent particles and G₀W₀'s gap, at long wavelengths", "program": "Our DFT code; VASP 6.6.1", "structure_from": "r²SCAN+U+rVV10", "calculation": "an absorption spectrum", "magnetic_order_of_its_ground_state": "antiferromagnetic", "qualified_as": {"refractive index": "a mean over directions", "birefringence": "in size"}, "notes": ["A shift to G₀W₀'s gap, with no excitons to draw the absorption back down, tends to make the index and its dispersion too low, most where the gap is wide."], "values": {"refractive index": 1.92, "birefringence": 0.0687}}]}, "without_a_value": [{"methods": ["the dielectric response, on r²SCANh in our DFT code"], "why": "It ran, and gave no value of this that we count. Its report says: A magnet's response isn't set up here in r²SCANh."}, {"methods": ["the dielectric response, on r²SCAN0 in our DFT code"], "why": "It ran, and gave no value of this that we count. Its report says: A magnet's response isn't set up here in r²SCAN0."}, {"methods": ["the electrons' response (functional: r2scan)"], "why": "Our set-up doesn't run it: The response to a field isn't set up here in r²SCAN for a magnet."}], "notes_on_the_results": {"notes_on_several_methods": [{"methods": ["BLYP", "revPBE", "RPBE", "B3LYP"], "note": "Its relaxation moved far from the starting structure, so its bonding may differ from the real crystal's."}, {"methods": ["BLYP", "revPBE", "RPBE", "PBE+U", "B3LYP"], "note": "Its layers, chains or molecules are all but unbound in this functional, so its volume probably depends on where the relaxation stopped."}]}}